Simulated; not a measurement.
{"fragment": "RuH2(PF3)4", "formula": "RuP4H2F12", "covered_by": "O*, 12 in the cell, or 7.5 a nm²", "face": "Ru(0001)", "about": "Part of a network of reactions for the thermal atomic layer deposition of Ru on itself. The slab was cut from the crystal at rev-vdW-DF2's lattice (a = 2.711, c = 4.276 Å), and is 6.4 Å thick, with its lowest 50% of atoms held. In rev-vdW-DF2's tests of this slab with Cl, CO and an adatom, a finer k-mesh than the energies' moved an energy of adsorption by up to 0.01 eV (0.5%), a wider cell (where the site was the same) by 0.01 eV (0.6%), and more held layers by 0.07 eV (3.3%), where the percentages are of those energies' mean size.", "method": "Plane-wave PAW DFT in our DFT code. rev-vdW-DF2 made the structures and vibrations, from starts that learned potentials proposed, and r²SCAN+rVV10, optB88-vdW and RPBE are single points on those structures. optB88-vdW is close kin to rev-vdW-DF2, so their agreement shows little. RPBE has no dispersion, so it binds large fragments too weakly, to the slab and to each other. A star marks what is adsorbed. Energies are electronic, with no zero-point energy unless they say so. PET-MAD ran with D3 dispersion. The slab is Ru100, with its lowest 50 atoms held, in a cell of 1.59 nm² by 27.5 Å, with a dipole correction. Its k-mesh is 2×2 shifted for structures and 3×3 shifted for energies, which are extrapolated from a Gaussian smearing of 0.2 eV. Each energy had a search for lower electronic states. rev-vdW-DF2's also tested for a magnet, and the other methods have spin only where it found one. In a bond or a structure the slab's atoms are marked (s) and the layer's (l), and z is from the slab's highest atom under the layer alone. Atoms count as bonded within 1.22 times the sum of their covalent radii plus 0.1 Å, and hollows of different stacking aren't told apart. Wavenumbers are with the slab held still, so by the reduced mass the stretch of a bond to one of its atoms is too low, by up to about half where that atom is much the lighter. The layer is held still too, so the stretch of a heavy atom's bond to one of its light atoms can be several times too low. The layer's copies are spectators, and whatever the equation names is added to them. Every structure has that same count, which stay whole on the slab but are arranged anew, and its energy is taken against the layer alone, as its own search arranged it, which needn't be the lowest way. What is added can squeeze the spectators into the rest of a small cell, which can cost more than on a wide face at this coverage. Only a metal atom that is added, bare or in a complex, may bond to spectators, and not if one of its ligands is their like. Any other bond to one counts as another species, and so as another step. Whether such a layer would form, or last at a process's temperature, isn't tested here.", "the_layer_alone_in_rev-vdW-DF2": {"copies_by_their_bonds": {"O to 3 Ru": 12}}, "known_errors": ["Against 9 binding energies of H, O and small molecules on Ru, Rh and Ir, derived from measurements, the mean absolute error was 0.33 eV (29% of the mean size) in rev-vdW-DF2, 0.49 (43%) in r²SCAN+rVV10, 0.33 (29%) in optB88-vdW and 0.29 (25%) in RPBE. In rev-vdW-DF2, all of them were too strong. RPBE's error is mostly that of NH₃ and two alkanes, which it binds too weakly or not at all. In rev-vdW-DF2, 7 differences between them of over 0.2 eV (0.61 on average) were 25% off, and 100% had the right sign. So rev-vdW-DF2 missed our pass mark (0.2 eV and 25%, with differences under 50% off and 85% right in sign). Trends between faces are barely tested. No measured case had a halogen, a precursor or a large ligand, or was on Mo or a compound.", "In all 26 whole reactions that were checked against tabulated enthalpies (of metal halides, carbonyls and RuO₄), all four methods put the way from the gaseous precursor to the film too far uphill, by a mean 1.6 to 1.9 eV a molecule (47% to 57% of the mean size). Their spread doesn't show this error, and how it's shared among the steps is unknown.", "That check is of clean faces. Among spectators only two values were checked, water's binding among O on Ru and CO's barrier to burning among O on Rh (with 0.44 of a layer, against the measured 0.5), and the mean absolute error was 0.18 eV (20% of the mean size) in rev-vdW-DF2, 0.33 (37%) in r²SCAN+rVV10, 0.18 (21%) in optB88-vdW and 0.27 (30%) in RPBE. These are too few for a pass.", "A lower arrangement may exist. A fragment that is no step's reactant has seldom had such a start.", "Of 161 random states and tops on covered faces, a search twice as long from another seed found one lower by over 0.1 eV for 29 (18%), by 1.12 eV at most, and only a higher one for 25. It found one for 1 of the 2 that had none.", "In 14 random cases with no spin in the narrower cells, VASP's r²SCAN+rVV10 gave the saddles' heights over their two ends within 0.008 eV of this program's on average (1.0% of their mean size), and 0.04 eV at worst."], "search": "The learned potential PET-MAD relaxed 56 starts, and then 32 changes to the lowest. The starts brought the free molecule down onto the layer or into a hole in it, or took its poses from the clean face, so a lower form may lie behind a barrier. One more had DFT's state on the clean face, held while the spectators settled. Some were set aside, as it broke up (15 starts); it bonded to a spectator (1 start). Another learned potential relaxed the lowest again. DFT relaxed 7 of the proposed structures. The given state is from one that was taken from the path of a step.", "reaction": "RuH2(PF3)4(g) → RuH2(PF3)4*", "its_energy_eV": {"covered": {"rev-vdW-DF2": -1.06, "r²SCAN+rVV10": -1.78, "optB88-vdW": -1.14, "RPBE": 1.65, "range": "3.43 eV, 244% of their mean size (0.72 eV without RPBE)", "signs": "differ, but only by RPBE's"}}, "entrance": "PET-MAD pressed the molecule through the layer onto the slab and lifted it off in several ways, and DFT relaxed only the highest point of the lowest one or two, with the height of its centre held and springs that keep its bonds from stretching far, which can raise it. A point whose layer then moved by over 0.8 Å is passed over, so the easiest way in may be lower. It lay 3.7 Å from the slab, and at -0.24 eV against the free molecule in rev-vdW-DF2. So no clear barrier over the gas was seen, but the potential may hide one further in.", "in_rev-vdW-DF2": {"bonded": "Ru to 3 Ru; F to 1 Ru; P to 2 Ru; H to 1 Ru; H to 2 Ru", "bonds_to_the_slab_Å": {"Ru1–Ru(s)": [2.87, 2.91, 3.04], "F14–Ru(s)": [2.23], "P15–Ru(s)": [2.29, 2.97], "H18–Ru(s)": [1.79], "H19–Ru(s)": [1.9, 2.0]}, "own_bonds_Å": {"Ru1–P3": 2.27, "F2–P3": 1.56, "P3–F4": 1.57, "P3–F5": 1.57, "Ru1–P7": 2.26, "F6–P7": 1.57, "P7–F8": 1.58, "P7–F9": 1.56, "Ru1–P11": 2.28, "F10–P11": 1.57, "P11–F12": 1.57, "P11–F13": 1.56, "Ru1–P15": 2.58, "F14–P15": 1.72, "P15–F16": 1.62, "P15–F17": 1.62, "Ru1–H18": 1.8, "Ru1–H19": 1.87}, "bader_charge_e": -0.33, "bader_charges_e": {"Ru1": 0.14, "F2": -0.78, "P3": 2.45, "F4": -0.78, "F5": -0.78, "F6": -0.8, "P7": 2.42, "F8": -0.79, "F9": -0.79, "F10": -0.78, "P11": 2.46, "F12": -0.78, "F13": -0.78, "F14": -0.74, "P15": 1.97, "F16": -0.78, "F17": -0.78}, "work_function_eV": {"the_layer_alone": 6.06, "with_it": 5.67}, "wavenumbers_cm-1": "29 35 42 52 57 66 76 81 83 93 103 117 121 125 162 170 176 188 192 196 199 212 214 218 252 271 295 318 326 348 358 369 372 381 383 394 476 478 488 494 514 535 705 719 799 818 831 847 855 861 873 881 887 931 1026 1056 1305", "to_the_nearest_spectators_Å": ["F13–O(l) 2.72", "F9–O(l) 2.87", "F9–O(l) 2.95"], "structure_Å": "Ru1 0.00 0.00 2.48; F2 -1.36 -2.80 3.86; P3 -0.21 -1.74 3.92; F4 1.01 -2.72 3.93; F5 -0.28 -1.42 5.46; F6 3.23 -0.85 2.92; P7 2.12 0.23 3.20; F8 2.21 0.18 4.78; F9 2.95 1.54 3.01; F10 0.63 2.84 4.05; P11 -0.46 1.73 3.89; F12 -0.67 1.40 5.41; F13 -1.70 2.65 3.65; F14 -4.18 0.48 2.06; P15 -2.56 -0.08 2.20; F16 -3.05 -1.63 2.28; F17 -2.78 0.18 3.78; H18 0.76 -1.20 1.37; H19 -0.05 1.30 1.14; Ru(s) -0.26 -1.76 0.02; Ru(s) -1.70 0.47 0.16; Ru(s) 1.16 0.50 -0.09; Ru(s) -4.32 0.52 -0.17; Ru(s) -3.00 -1.83 -0.16; Ru(s) -0.26 2.90 -0.04; O(l) -1.63 3.76 1.18; O(l) 5.10 1.26 1.13; O(l) 3.86 3.66 1.16"}, "notes": ["So that value says nothing of the layer's effect, and isn't given."], "doubts": ["Some of these results are doubtful; see the notes after them."], "notes_on_the_results": {"doubts": ["In rev-vdW-DF2 2 of 7 starts of RuH2(PF3)4* didn't stay as they were. The lowest of those became RuH2(PF3)3* + PF3*, 0.04 eV below the given state, which may be short-lived.", "On PET-MAD 15 of 56 starts of RuH2(PF3)4* broke up, so it may split where it reaches the slab, as most of those starts put it in a ready hole in the layer. Its state is only the lowest that stayed whole."]}, "run_times": ["a search for a fragment's layers with the learned potential PET-MAD (137 atoms): 3,325 s on 16 vCPUs (AMD EPYC).", "anneals by molecular dynamics, and relaxations with a learned potential, and not DFT (112 atoms): 113 s on one shared H100.", "relaxations with a learned potential, and not DFT, 2 runs (112 to 131 atoms): 1 to 3 s each on one shared H100.", "rev-vdW-DF2 relaxation of a slab in our DFT code, 11 runs (112 to 131 atoms): 83 to 1,559 s each on 16 vCPUs (AMD EPYC, Intel Xeon).", "rev-vdW-DF2 single point on a slab in our DFT code, with a search for lower electronic states, 5 runs (112 atoms): 63 to 832 s each on 16 vCPUs (AMD EPYC).", "a search for a fragment's poses with the learned potential PET-MAD (119 atoms): 2,589 s on 16 vCPUs (AMD EPYC).", "a search for a fragment's poses among spectators with the learned potential PET-MAD (131 atoms): 2,131 s on 16 vCPUs (Intel Xeon).", "a search for spectators' places around a held fragment with the learned potential PET-MAD (131 atoms): 81 s on 16 vCPUs (AMD EPYC).", "r²SCAN+rVV10 single point on a slab in our DFT code, with a search for lower electronic states, 4 runs (112 to 131 atoms): 356 to 595 s each on 16 vCPUs (AMD EPYC).", "optB88-vdW single point on a slab in our DFT code, with a search for lower electronic states, 4 runs (112 to 131 atoms): 93 to 140 s each on 16 vCPUs (AMD EPYC).", "RPBE single point on a slab in our DFT code, with a search for lower electronic states, 4 runs (112 to 131 atoms): 85 to 155 s each on 16 vCPUs (AMD EPYC, Intel Xeon).", "a run of our DFT code that needed more memory, 2 runs (131 atoms): 272 to 355 s each on 16 vCPUs (AMD EPYC).", "rev-vdW-DF2 single point on a slab in our DFT code, with a search for lower electronic states, 2 runs (131 atoms): 457 to 1,106 s each on 32 vCPUs (AMD EPYC, Intel Xeon).", "rev-vdW-DF2 force constants of an adsorbate by finite differences in our DFT code, 4 runs (131 atoms): 1,431 to 4,349 s each on 16 vCPUs (AMD EPYC, Intel Xeon).", "rev-vdW-DF2 relaxation with a molecule's height held in our DFT code, with the learned potential PET-MAD choosing the steps (131 atoms): 557 s on 16 vCPUs (AMD EPYC)."]}